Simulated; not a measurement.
{"formula": "CdCr2O4", "space_group": "Fd-3m", "property": "the phonon spectrum, its stability, and the vibrational entropy and zero-point energy", "method": {"name": "harmonic phonons, starting from the crystal as relaxed in r²SCAN+U (U = 1 eV on Cr)", "program": "dft", "settings": {"functional": "r2SCAN+U"}, "run_in": "r²SCAN+U", "as_run": ["The LO–TO splitting is from Born charges and ε∞ found by perturbation theory with PBEsol+U, on the crystal as relaxed in that, with a U of 2.8 eV on Cr."], "by_quantity": ["standard entropy: r²SCAN+U, harmonic, at 298 K", "heat capacity: r²SCAN+U, harmonic, at constant volume, at 298 K", "highest phonon at Γ without LO–TO splitting: r²SCAN+U, harmonic"], "in_general": "Force constants come from frozen waves, after relaxing the crystal again if the functional is another, and the LO–TO splitting from Born charges. Anharmonicity is left out, so a structure that heat keeps stable can have imaginary modes. Soft modes depend strongly on the cell, and therefore on the functional. Nine in ten simple crystals' entropies lie within 6% of measured ones (76 tests; CRC Handbook; Robie and Hemingway, 1995). The DFT code gives the forces and Born charges. Our own scripts find the force constants and frequencies at the calculated wavevectors. phonopy interpolates between them, and the scripts sum over its modes."}, "notes": ["Dispersion: every mode's frequency in cm⁻¹ along three lines from Γ, in the reciprocal axes of the conventional cell, up to the wave that doubles the primitive cell. A point with * is interpolated. At ζ = 0 the modes have the field of a long wave along that line."], "values": {"has_no_imaginary_phonon_by_r²SCAN+U": true, "lowest_optical_phonon_at_Γ_(negative_if_imaginary)_by_r²SCAN+U_in_cm⁻¹": 132, "highest_phonon_at_Γ_without_the_LO_shift_by_r²SCAN+U_in_cm⁻¹": 692, "lowest_phonon_among_the_waves_that_double_the_cell_(negative_if_imaginary)_by_r²SCAN+U_in_cm⁻¹": 78, "most_imaginary_phonon_(negative_or_0_if_there_is_none)_by_r²SCAN+U_in_cm⁻¹": 0, "top_of_the_phonon_spectrum_by_r²SCAN+U_in_cm⁻¹": 692, "mean_phonon_frequency_by_r²SCAN+U_in_cm⁻¹": 386, "ratio_of_the_lowest_phonon_gap's_upper_edge_to_its_lower_(1_if_there_is_no_gap)_by_r²SCAN+U": 1.06, "zero-point_energy_by_r²SCAN+U_in_meV_per_atom": 71.7, "vibrational_entropy_at_298_K_by_r²SCAN+U_in_J/(K·mol_of_atoms)": 16.8, "harmonic_heat_capacity_at_298_K_by_r²SCAN+U_in_J/(K·mol_of_atoms)": 18.4}, "structure": {"origin_choice": 2, "cell": {"a": 8.624}, "sites": [["Cd", "8a", 0.125, 0.125, 0.125], ["Cr", "16d", 0.5, 0.5, 0.5], ["O", "32e", 0.2685, 0.2685, 0.2685]], "relaxed_in": "r²SCAN+U (U = 1 eV on Cr)", "starting_structure": "a measured one from the Crystallography Open Database"}, "notes_on_the_results": {"notes": ["Harmonic phonons with r²SCAN+U, by frozen waves at 3 distinct wavevectors, interpolated by phonopy from a superlattice that is at least 12 Å across. The LO–TO splitting is from Born charges and ε∞ found by perturbation theory with PBEsol+U, on the crystal as relaxed in that, with a U of 2.8 eV on Cr.", "Stability: no mode is imaginary at the wavevectors that were calculated, and the interpolation finds none between them, though it can miss a weak instability to a uniform strain.", "At Γ the optical modes are at 132 (×3), 154 (×3), 200 (×3), 316 (×2), 372 (×3), 399 (×3), 419 (×3), 443 (×2), 456 (×3), 463 (×2), 472, 490 (×3), 594 (×3), 597 (×3), 665 and 692 cm⁻¹. That is without the field of a longitudinal wave, which raises no mode above the highest. No mode elsewhere is higher.", "On the zone's boundary, where a wave doubles the cell, the lowest mode at each point is 78 cm⁻¹ at L and 100 cm⁻¹ at X. The softest has 50% of its kinetic energy on Cd, 30% on Cr and 20% on O, and moves the atoms mostly across the wavevector.", "Branches, with each element's share of their kinetic energy: 6 from 0 to 146 cm⁻¹ (79% Cd, 12% Cr); 24 from 154 to 472 cm⁻¹ (53% O, 43% Cr); 12 from 490 to 692 cm⁻¹ (90% O). The widest gap between them spans 18 cm⁻¹. The lowest gap runs from 146 to 154 cm⁻¹, and the frequency of its upper edge is 1.06 times that of its lower edge.", "The mean frequency is 386 cm⁻¹. By element it is 140 for Cd, 319 for Cr and 480 for O. At 298 K the root-mean-square displacement along one axis is 0.074 Å for Cd, 0.059 Å for Cr and 0.071 Å for O.", "The zero-point energy is 71.7 meV per atom, and the vibrational free energy, with it, is 49 meV per atom at 298 K, −28 at 600 K and −186 at 1000 K. At 298 K the entropy is 16.8 and the heat capacity at constant volume 18.4 J/(K·mol of atoms), which is 74% of 3R. These leave out anharmonicity, thermal expansion and the spins' part.", "Along (ζ, 0, 0), ζ = 0: 0 (×3), 132 (×3), 154 (×2), 160, 200 (×3), 316 (×2), 372 (×2), 381, 399 (×3), 419 (×3), 443 (×2), 456 (×2), 463 (×2), 472, 490 (×3), 541, 594 (×3), 597 (×2), 659, 665, 692; ζ = 1/2*: 68 (×2), 113, 116 (×2), 130, 170 (×2), 176, 214 (×2), 221, 300, 311, 336 (×2), 378, 405, 405 (×2), 419, 425, 431 (×2), 444, 446, 450, 454 (×2), 460, 515 (×2), 528, 546, 588 (×2), 592 (×2), 617, 653, 657, 685; ζ = 1: 100 (×2), 102 (×2), 136 (×2), 169 (×2), 259 (×2), 264 (×2), 264 (×2), 280 (×2), 385 (×2), 406 (×2), 416 (×2), 444 (×2), 446 (×2), 449 (×2), 450 (×2), 554 (×2), 556 (×2), 561 (×2), 588 (×2), 636 (×2), 664 (×2).", "Along (ζ, ζ, 0), ζ = 0: as above; ζ = 1/2*: 70, 93, 112, 112, 123, 136, 165, 191, 204, 205, 214, 261, 262, 305, 337, 342, 345, 396, 397, 408, 422, 430, 436, 437, 442, 446, 446, 450, 453, 460, 523, 529, 536, 558, 578, 585, 586, 589, 623, 656, 660, 680; ζ = 1: 100 (×2), 102 (×2), 136 (×2), 169 (×2), 259 (×2), 264 (×2), 264 (×2), 280 (×2), 385 (×2), 406 (×2), 416 (×2), 444 (×2), 446 (×2), 449 (×2), 450 (×2), 554 (×2), 556 (×2), 561 (×2), 588 (×2), 636 (×2), 664 (×2).", "Along (ζ, ζ, ζ), ζ = 0: as above; ζ = 1/4*: 48 (×2), 107, 121 (×2), 130, 162 (×2), 186, 192, 218 (×2), 306 (×2), 353, 358 (×2), 398, 406 (×2), 423, 430 (×2), 442, 444 (×2), 450 (×2), 457 (×2), 508 (×2), 513, 550, 590 (×2), 591 (×2), 613, 655, 666, 688; ζ = 1/2: 78 (×2), 104 (×2), 122, 146, 166 (×2), 184, 251, 255 (×2), 272 (×2), 295, 355 (×2), 396, 407 (×2), 426, 427, 438 (×2), 444 (×2), 445 (×2), 457 (×2), 523 (×2), 528, 563, 580 (×2), 588 (×2), 624, 646, 677, 680."]}, "run_times": {"this_calculation": ["r²SCAN+U single point (14 atoms, 128 k-points, spin-polarised): 26 s on 4 vCPUs (Intel Xeon).", "r²SCAN+U single point, 14 runs (spin-polarised): from 27 s (14 atoms, 128 k-points) to 2.1 min (28 atoms, 64 k-points) on 16 vCPUs, summing to 15 min.", "PBEsol+U single point, 2 runs (14 atoms, spin-polarised): 11 s (4×4×4 k-mesh) and 15 s (6×6×6 k-mesh) on 4 vCPUs (Intel Xeon).", "PBEsol+U relaxation (14 atoms, 4×4×4 k-mesh, spin-polarised, 4 steps): 26 s on 4 vCPUs (Intel Xeon).", "PBEsol+U single point with band energies, 3 runs (14 atoms, 6×6×6 k-mesh, spin-polarised): from 11 s (bands at 17 k-points) to 19 s (bands at 18 k-points) on 4 vCPUs (Intel Xeon), summing to 46 s.", "PBEsol+U DFPT permittivity and Born charges with their ground state (14 atoms, 5×5×5 k-mesh, 6×6×6 k-mesh for the field's response in a reduced basis, spin-polarised): 46 s on 16 vCPUs (AMD EPYC).", "phonopy, phonon spectrum and thermal properties from given force constants (14 atoms): 3 s on 4 vCPUs (AMD EPYC).", "phonopy, phonon dispersion from given force constants (14 atoms): 2 s on 4 vCPUs (AMD EPYC).", "Together these used 4.3 vCPU-hours."]}}